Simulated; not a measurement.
{"formula": "GaTe0.75S0.25", "space_group": "P6_3/mmc", "property": "random alloy", "of": {"alloy": "GaTe1-xSx", "x": 0.25}, "method": {"name": "r²SCAN+rVV10 on a special quasirandom cell of 88 atoms, at 0 K and without the entropy of mixing; the gap is HSE06's without spin–orbit coupling, self-consistent on one k-point, plus what a dense mesh adds in the end members, and with degenerate band edges averaged", "program": "The DFT code, and icet 4.0 for the arrangement", "known_error": "In our tests on 150 semiconductors to which it gave 1 to 4 eV, HSE06 missed the measured gap by 0.3 eV on average, and was up to about 1 eV too narrow in ionic ones; in 15 alloys, mostly of tetrahedral semiconductors, its bowing was 0.2 eV off on average."}, "notes": ["The distances are means over each shared site's 3 nearest atoms.", "The formation energy is relative to α-Ga, trigonal Te and orthorhombic S₈."], "values": {"band_gap_eV": 1.33, "band_gap_with_spin_orbit_eV": 1.26, "gap_type": "indirect", "valence_top_at": "Γ", "conduction_bottom_at": "M", "least_direct_gap_eV": 1.62, "bowing_at_this_x_eV": -0.4, "end_members_gaps_in_this_structure_eV": {"GaTe": 0.89, "GaS": 2.33}, "mixing_energy_meV_per_atom": 23.9, "interaction_parameter_eV_per_shared_site": 0.255, "formation_energy_eV_per_atom": -0.479, "density_g_per_cm3": 5.05, "volume_Å3_per_atom": 28.5, "volume_above_vegards_law_percent": 1.7, "mean_nearest_neighbour_distances_Å": {"Ga–Te": 2.65, "Ga–S": 2.37}}, "structure": {"cell": {"a": 3.942, "c": 16.939}, "sites": [["Ga", "4f", "1/3", "2/3", 0.1784], [{"Te": 0.75, "S": 0.25}, "4f", "1/3", "2/3", 0.6068]], "relaxed_in": "r²SCAN+rVV10", "starting_structure": "one between the relaxed GaTe and GaS, both begun in the structure of GaTe, which is a calculated one from the Materials Project"}, "ground_state": {"method": "r²SCAN+rVV10", "program": "dft", "energy_above_hull_meV_per_atom": 27}, "notes_on_the_results": {"notes": ["The gap with spin–orbit coupling is HSE06's, less the 0.07 eV that the coupling takes from r²SCAN+rVV10's gap in this cell.", "Among measured and predicted phases the hull is of GaTe (C2/m) and GaS (P6_3/mmc), and lies 3 meV per atom below the end members in this structure, from which the mixing energy is taken.", "The structure is the supercell's average, in GaTe's symmetry, and the atoms lie up to 0.34 Å from its sites. A learned potential took the relaxation's first steps, and DFT finished it."]}, "run_times": {"this_property": ["r²SCAN+rVV10 single point, 2 runs (8 atoms, 72 k-points): 8 s and 11 s (spin-polarised) on 4 vCPUs (AMD EPYC).", "r²SCAN+rVV10 relaxation (8 atoms, 98 k-points, 7 steps): 13 s on 4 vCPUs (AMD EPYC).", "r²SCAN+rVV10 relaxation (8 atoms, 243 k-points, 5 steps): 6 s on 16 vCPUs (AMD EPYC).", "r²SCAN+rVV10 single point with band energies (8 atoms, 128 k-points, bands at 79 k-points): 7 s on 16 vCPUs (AMD EPYC).", "r²SCAN+rVV10 single point with band energies, 2 runs (8 atoms, 128 k-points): 10 s (bands at 10 k-points) and 12 s (bands at 18 k-points) on 4 vCPUs (AMD EPYC).", "r²SCAN+rVV10+SOC single point with band energies (8 atoms, 72 k-points, bands at 9 k-points): 7 s on 16 vCPUs (AMD EPYC).", "The learned potential PET-MAD, first guess at the structure, which DFT may not use (8 atoms): 18 s on 4 vCPUs (Intel Xeon).", "r²SCAN+rVV10 single point, 3 runs (8 atoms): from 13 s to 17 s (both of those: 88 k-points) on 4 vCPUs, summing to 47 s.", "r²SCAN+rVV10 relaxation (8 atoms, 98 k-points, 7 steps): 22 s on 4 vCPUs (Intel Xeon).", "r²SCAN+rVV10 relaxation, 2 runs: 8 s (8 atoms, 363 k-points, 4 steps) and 6.4 min (88 atoms, 2×2×2 k-mesh, 8 steps) on 16 vCPUs (Intel Xeon).", "r²SCAN+rVV10 single point with band energies, 4 runs (8 atoms): from 6 s (11 k-points, bands at 3 k-points) to 12 s (98 k-points, bands at 53 k-points) on 4 vCPUs, summing to 37 s.", "r²SCAN+rVV10 single point with band energies (88 atoms, 1 k-point, bands at 4 k-points): 26 s on 16 vCPUs (Intel Xeon).", "The learned potential PET-MAD, relaxations of the shaken end members, with the choice of their supercell (88 atoms): 27 s on 4 vCPUs (Intel Xeon).", "HSE06 single point with band energies, 4 runs (8 atoms, bands at 3 k-points): from 13 s (11 k-points) to 44 s (98 k-points) on 16 vCPUs, summing to 1.8 min.", "icet and the learned potential PET-MAD, search for a special quasirandom structure, and its relaxation to start DFT from (88 atoms): 67 s on 4 vCPUs (AMD EPYC).", "r²SCAN+rVV10+SOC single point with band energies, 2 runs (8 atoms, 11 k-points, bands at 3 k-points): 14 to 19 s each on 4 vCPUs.", "r²SCAN+rVV10+SOC single point with band energies (88 atoms, 1 k-point, bands at 2 k-points): 5.2 min on 16 vCPUs (Intel Xeon).", "HSE06 single point with unfolded bands (88 atoms, 1 k-point, bands at 2 k-points): 29 min on 32 vCPUs (Intel Xeon).", "Together these used 19 vCPU-hours.", "Of these, the runs added for a random alloy's supercell (methods run: r²SCAN+rVV10, a learned potential, HSE06, r²SCAN+rVV10+SOC) used 19 vCPU-hours.", "A calculation may also rest on runs that weren't added for it.", "Its runs, timed or not, include those on its pure end members."]}}